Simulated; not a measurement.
{"formula": "ScZr14Ta", "space_group": "Amm2", "property": "orbital make-up of the electronic states", "method": {"name": "r²SCAN, with Löwdin's projections of the states", "program": "our DFT code", "known_error": "In our tests on 61 crystals, our DFT code and VASP agreed within 0.05 eV on a centre and 1 point on a share nine times in ten, but another choice of orbitals often changes a share by 10 to 60% of itself, and typically moves a centre by 0.1 eV, or by 0.3 for an early metal's d and 0.7 for a metal's p."}, "notes": ["Our DFT code projects the states on free atoms' orbitals, made orthogonal by Löwdin's method, and our own script averages over energy, so counts and shares are approximate.", "A shell's centre is the mean energy of the middle 80% of its filled states, over all its element's atoms, and its marks are the means around their 10% and 90% points. Its count includes its share of the bonds, so a formally empty shell has one too.", "Energies are from the Fermi level, and states are counted down to −17 eV. A shell may have gaps between its marks, so its centre is a mean and needn't be a level. Weight in a distant band can pull a mark far out, and the centre too.", "Densities of states are of both spins, and are converged to about 5%, except beside narrow peaks and in dips. Those at the Fermi level are averaged over about 0.1 eV, so beside a steep edge they take in its tail.", "The rest of the states lies in shells that aren't named, such as most elements' outer s, or in no orbital, as between the atoms. Most metals' empty p shells aren't projected on, so their neighbours' counts and shares take in part of that weight.", "The d shell of Sc is wide enough to take in part of the neighbours' states, so its weight in the filled states and at the Fermi level can be too high.", "These states are calculated without spin–orbit coupling, which would split Ta 5d."], "values": {"filled_shells": {"Sc 3d": {"electrons_per_atom": 1.7, "centre_eV": -1.2, "lower_mark_eV": -2.6, "upper_mark_eV": -0.2}, "Zr 4d": {"electrons_per_atom": 3.1, "centre_eV": -1.4, "lower_mark_eV": -2.7, "upper_mark_eV": -0.3}, "Ta 5d": {"electrons_per_atom": 4.1, "centre_eV": -1.53, "lower_mark_eV": -2.7, "upper_mark_eV": -0.4}}, "states_at_the_fermi_level_per_eV_per_atom": 1.16, "mean_states_per_eV_per_atom_in_ranges_from_the_fermi_level": {"−1.5 to 0 eV": 1.25, "−0.3 to 0 eV": 1.29, "0 to 0.3 eV": 1.18, "0 to 1.5 eV": 1.31}, "shares_at_the_fermi_level_percent": {"Zr 4d": 79, "Sc 3d": 5, "Ta 5d": 4, "the rest": 12}, "states_at_the_fermi_level_per_eV_per_atom_of_its_element": {"Sc 3d": 0.86, "Zr 4d": 1.04, "Ta 5d": 0.79}}, "structure": {"cell": {"a": 9.685, "b": 7.903, "c": 9.656}, "sites": [["Sc", "2a", 0, 0, 0], ["Zr", "2b", 0.5, 0, 0.006], ["Zr", "2b", 0.5, 0, 0.5647], ["Zr", "4c", 0.2287, 0, 0.2309], ["Zr", "4c", 0.2702, 0, 0.7762], ["Zr", "4d", 0, 0.2117, 0.7247], ["Zr", "4e", 0.5, 0.2074, 0.2797], ["Zr", "8f", 0.2448, 0.2143, 0.5027], ["Ta", "2a", 0, 0, 0.4406]], "relaxed_in": "r²SCAN", "starting_structure": "a calculated one from the Alexandria database"}, "ground_state": {"method": "r²SCAN", "program": "our DFT code", "energy_above_hull_meV_per_atom": 93, "magnetic_order": "none"}, "notes_on_the_results": {"notes": ["Within 1.5 eV of the Fermi level the density of states, per eV and atom and averaged over about 0.1 eV, is highest (1.62) at −1.10 eV. Within 1.5 eV of the Fermi level it is lowest (0.86) at −1.40 eV."]}, "run_times": {"this_property": ["Our DFT code, r²SCAN single point with density of states (16 atoms, 144 k-points, 847-point k-mesh for the density of states): 3.2 min on 16 vCPUs (Intel Xeon)."]}}